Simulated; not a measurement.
{"formula": "C8H11N5O3", "space_group": "P-1", "property": "effective masses", "method": {"name": "r²SCAN+rVV10 without spin–orbit coupling or phonons, as the bare bands' conductivity masses, averaged over each edge's carriers at 300 K", "program": "The DFT code and BoltzTraP2 26.3.1"}, "notes": ["A carrier's mass is the harmonic mean over directions.", "The distance to the next band is the least at one k-point, among the states within 0.1 eV of the edge.", "Coordinates of k are in the reciprocal axes of the conventional cell.", "The remaining notes are on the crystal's structure and ground state.", "In a crystal of molecules, the gap in r²SCAN+rVV10 was typically 35 to 45% narrower than by G₀W₀ in our tests."], "structure": {"cell": {"a": 8.049, "b": 8.311, "c": 8.656, "alpha": 72.54, "beta": 62.17, "gamma": 64.57}, "sites": [["C", "2i", 0.0394, 0.1838, 0.1714], ["C", "2i", 0.0534, 0.7184, 0.949], ["C", "2i", 0.0526, 0.1951, 0.4452], ["C", "2i", 0.1493, 0.6093, 0.1674], ["C", "2i", 0.1963, 0.5613, 0.6492], ["C", "2i", 0.2063, 0.555, 0.92], ["C", "2i", 0.4156, 0.8765, 0.7114], ["C", "2i", 0.436, 0.2998, 0.7539], ["H", "2i", 0.0511, 0.8437, 0.4262], ["H", "2i", 0.0949, 0.1441, 0.8174], ["H", "2i", 0.1023, 0.2923, 0.4572], ["H", "2i", 0.1566, 0.5956, 0.2926], ["H", "2i", 0.1804, 0.0773, 0.3964], ["H", "2i", 0.3348, 0.9173, 0.9617], ["H", "2i", 0.3901, 0.2073, 0.8718], ["H", "2i", 0.457, 0.2521, 0.64], ["H", "2i", 0.4252, 0.6907, 0.2639], ["H", "2i", 0.4533, 0.2727, 0.1138], ["H", "2i", 0.4691, 0.2167, 0.3852], ["O", "2i", 0.1782, 0.0383, 0.1549], ["O", "2i", 0.2516, 0.4947, 0.5169], ["O", "2i", 0.2794, 1.0043, 0.675], ["N", "2i", 0.0196, 0.7508, 0.1099], ["N", "2i", 0.0426, 0.7269, 0.6813], ["N", "2i", 0.2662, 0.4862, 0.0555], ["N", "2i", 0.2798, 0.4765, 0.7728], ["N", "2i", 0.4364, 0.8403, 0.8621]], "relaxed_in": "r²SCAN+rVV10", "starting_structure": "a measured one from the Crystallography Open Database"}, "values": {"electron_mass_mₑ": 3.5, "electron_masses_by_direction_mₑ": {"at 10° from [1−11]": 2.2, "at 19° from [11−1]": 3.8, "at 17° from [1−1−1]": 7.0}, "electron_density_of_states_mass_mₑ": 3.2, "effective_density_of_conduction_states_at_300_K_per_cm3": 1.4e+20, "conduction_bottom_at": "Γ", "distance_to_the_next_conduction_band_eV": 0.3, "hole_mass_mₑ": 8.5, "hole_masses_by_direction_mₑ": {"at 15° from [011]": 4.2, "at 14° from [1−11]": 12, "at 17° from [10−1]": 29}, "hole_density_of_states_mass_mₑ": 8.8, "effective_density_of_valence_states_at_300_K_per_cm3": 6.6e+20, "valence_top_at": "zone-boundary point k = (0.5, 0, 0)", "distance_to_the_next_valence_band_eV": 0.02}, "ground_state": {"method": "r²SCAN+rVV10", "program": "dft", "energy_above_hull_meV_per_atom": 142, "magnetic_order": "none"}, "notes_on_the_results": {"on_the_method": {"known_error": "We have no test on crystals of molecules or on bands as narrow as its electrons' and holes', whose masses depend strongly on the functional, and whose real carriers often hop as small polarons."}}, "run_times": {"this_property": ["r²SCAN+rVV10 single point with band energies, 5 runs (54 atoms, 3×3×3 k-mesh): from 11 s (bands at 47 k-points) to 34 s (bands at 306 k-points) on 16 vCPUs, summing to 1.9 min.", "BoltzTraP2, band interpolation and Boltzmann transport (54 atoms, 4 bands, 380 irreducible k-points): 4 s on 4 vCPUs (AMD EPYC).", "Together these used 31 vCPU-minutes."]}}